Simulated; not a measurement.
{"formula": "AgAl3As2Se2", "space_group": "P-4m2", "property": "vacancy", "of": {"defect": "Se vacancy", "charge": 0}, "method": {"name": "r²SCAN supercell, relaxed in a fixed cell", "program": "dft", "known_error": "In 25 pure metals the vacancy's energy was 0.3 eV from the measured one on average and up to 1.1 eV off, and five vacancies other than O's in compounds with a gap were 0.2 to 1.1 eV too low; no alloy or metallic compound was checked, and of magnetic compounds only two oxides, whose O vacancies were 0.3 and 0.9 eV too high."}, "notes": ["It is in a supercell of 64 atoms that repeats every 11.3 Å.", "In the compound the chemical potential of Se is at most its element's, and wherever it is lower, the vacancy costs less by as much.", "Only the neutral defect was calculated, though in a crystal with a gap a charged one may cost less.", "The remaining notes are on the crystal's structure and ground state.", "r²SCAN puts Cu's and Ag's filled d levels too high, so such a compound's gap is typically 0.6 to 1.1 eV too narrow, and can close."], "values": {"formation_energy_with_its_atom_put_in_its_element_eV": 2.67, "the_same_with_no_atom_moved_eV": 4.18, "element_as": "trigonal Se (space group P3_121)", "change_of_net_moment_muB": 0.0}, "structure": {"cell": {"a": 3.989, "c": 11.963}, "sites": [["Ag", "1a", 0, 0, 0], ["Al", "1d", 0, 0, 0.5], ["Al", "2f", 0.5, 0.5, 0.2622], ["As", "2g", 0, 0.5, 0.3806], ["Se", "2g", 0, 0.5, 0.8536]], "relaxed_in": "r²SCAN", "starting_structure": "a calculated one, made by putting other elements into a structure from the Materials Project or the Crystallography Open Database and relaxing it with the learned potential PET-OMat"}, "ground_state": {"method": "r²SCAN", "program": "dft", "energy_above_hull_meV_per_atom": 18, "magnetic_order": "none"}, "notes_on_the_results": {"notes": ["Relaxing moves the nearest atoms: 2 Al by 0.01 Å inwards; 2 Ag by 1.35 Å inwards. That counts only the distance from the site, and the whole move is up to 1.78 Å. The distances that shorten by 0.4 Å or more, to under 3.6 Å, are 1 Ag–Ag from 3.99 to 2.61 Å, 4 Ag–Al from 4.22 to 2.81 Å and 4 Ag–As from 4.97 to 3.58 Å.", "The crystal's gap in r²SCAN is 1.66 eV, and the vacancy leaves 2.0 empty states in it, about 1.0 eV above the valence band. Its filled levels lie in the valence band or near it, so any electrons that it frees lie that low, which doesn't rule out a deep donor.", "A learned potential (PET-OMat) gave DFT its first guess, and found no other low minimum by pushing the atoms around this vacancy. From the undistorted crystal, DFT reached the same energy."]}, "run_times": {"this_property": ["The learned potential PET-OMat, relaxations of a supercell with a vacancy (63 atoms, 1 defect position): 50 s on 16 vCPUs (AMD EPYC).", "r²SCAN relaxation in a fixed cell, 3 runs (4 k-points): from 13 s (64 atoms, 5 steps) to 30 s (63 atoms, 5 steps) on 16 vCPUs, summing to 65 s.", "r²SCAN single point, 5 runs (63 atoms): from 13 s (4 k-points, spin-polarised) to 25 s (3×3×3 k-mesh) on 16 vCPUs, summing to 90 s.", "r²SCAN single point, 2 runs: 12 s (8 atoms, 216 k-points) and 41 s (63 atoms, 4 k-points) on 4 vCPUs (Intel Xeon).", "r²SCAN single point (8 atoms, 32 k-points): 8 s on 4 vCPUs (Intel Xeon 6975P-C).", "Together these used 59 vCPU-minutes.", "Its runs, timed or not, include those on the perfect crystal, but not any shared ones behind its element's energy."]}}